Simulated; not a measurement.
{"subject": "Segregation of B as an interstitial to the (101) twin boundary of TiSi2 (C54)", "series": ["Guests as interstitials at the (101) twin boundary of TiSi2 (C54), in which the guest changes", "B as an interstitial at the grain boundaries of TiSi2 (C54), in which the boundary changes"], "method": "Plane-wave PAW r²SCAN, at a cutoff of 360 eV, with no spin–orbit coupling, zero-point energy or entropy. The periodic cell has 168 sites and one guest for every 0.80 nm² of the boundary, 9.6 Å from its images. Its size is fixed, and its second boundary, whose atoms are held, is 14.5 Å away. The learned potential PET-MAD proposed forms at the boundary from 66 starts. r²SCAN relaxed 6 of those forms, mostly the likeliest to be lowest. The perfect crystal, in a cell of 96 sites, was searched likewise. Throughout, the perfect crystal included, the guest is an added atom. It may prefer another sort of site, which isn't compared here. A guest beside a vacancy wasn't tried, and a large one may lie lower there. Relaxations ran to 0.015 eV/Å, looser than the program's default, on 6 k-points with a Gaussian smearing of 0.25 eV. Each energy is a single point on 24 k-points, at a smearing of 0.15 eV, with a search for lower electronic states, extrapolated to no smearing. In those the program solves a few k-points and interpolates to the rest, which isn't its default, and the search's trials take a coarser mesh. The other cells' meshes are about as dense. The other methods are such single points on r²SCAN's lowest structures, scaled to their own volume of TiSi2: PBEsol (330 eV, lengths × 0.996) and RPBE (330 eV, lengths × 1.0114). Neighbours are an element's atoms up to 1.25 times as far as its nearest. A segregation energy is a form's energy less that of the guest's lowest form in the perfect crystal, so a negative one means that the boundary binds it. Whether the guest would dissolve or precipitate isn't tested.", "known_errors": "In our tests on 6 cases in conducting compounds, twice the area moved the lowest segregation energy by 0.03 eV on average (3% of the mean size, and at most 0.05 eV), and the change in the work of separation by 0.02 eV on average (2% of the mean size, and at most 0.03 eV). Harder searches on other potentials found a form over 0.05 eV lower, in the bulk or at the boundary, in 1 of 20 random cases, and on the faces in 1 of 20. The wider cells were of NiAl, RuAl and TiN, the searches were in those, ZrN and TaN, and neither had a silicide or an antisite. An added guest in a conducting compound has many forms. ", "lab_check": "Too few measurements could be compared to pass or fail our segregation energies in conducting compounds. Against the only one, a loosely measured free energy in NiAl, r²SCAN bound the guest too strongly, by 438% of the measured size.", "clean_boundary": {"method": "r²SCAN", "crystal": "C54", "disorientation_deg": 58.59, "energy_J_m2": 0.306, "excess_volume_A": -0.12, "work_of_separation_J_m2": 3.55, "roomiest_hole_radius_A": 1.76, "roomiest_hole_radius_in_the_bulk_A": 1.74, "repeat_in_coincidence_cells": 1, "found_by": "A search of 928 trials on interatomic potentials, ranked by the learned PET-MAD, varied the grains' slide, the boundary's number of atoms and its repeat, at the crystal's composition. r²SCAN relaxed the lowest candidates, and this is the lowest of those that ended soundly, or the simplest that ties with it."}, "in_the_perfect_crystal": [{"form": "interstitial", "r²SCAN": {"nearest_site_of_the_clean_cell_A": 1.68, "guest_to_neighbours_A": {"Si": [2.0, 2.0, 2.03, 2.03], "Ti": [2.49, 2.49, 2.62, 2.62, 3.06]}, "guest_Voronoi_volume_A3": 9.4, "largest_move_of_the_host_A": 0.32, "guest_Bader_charge_e": -2.35}}], "at_the_boundary": [{"form": "interstitial, 3.5 Å from the plane", "such_places_per_nm2": 9.95, "r²SCAN": {"nearest_site_of_the_clean_cell_A": 1.68, "guest_to_neighbours_A": {"Si": [2.0, 2.01, 2.01, 2.03], "Ti": [2.49, 2.51, 2.57, 2.62]}, "guest_Voronoi_volume_A3": 9.3, "largest_move_of_the_host_A": 0.32, "guest_Bader_charge_e": -2.38, "segregation_energy_eV": 0.22}}, {"form": "interstitial, 2.6 Å from the plane", "such_places_per_nm2": 9.95, "r²SCAN": {"nearest_site_of_the_clean_cell_A": 1.71, "guest_to_neighbours_A": {"Si": [2.0, 2.01, 2.01, 2.01], "Ti": [2.52, 2.52, 2.54, 2.56]}, "guest_Voronoi_volume_A3": 9.3, "largest_move_of_the_host_A": 0.31, "guest_Bader_charge_e": -2.4, "segregation_energy_eV": 0.3}}, {"form": "interstitial, 1.5 Å from the plane", "such_places_per_nm2": 9.95, "r²SCAN": {"nearest_site_of_the_clean_cell_A": 1.63, "guest_to_neighbours_A": {"Si": [1.99, 1.99, 2.02, 2.04], "Ti": [2.47, 2.48, 2.59, 2.62, 3.04]}, "guest_Voronoi_volume_A3": 9.3, "largest_move_of_the_host_A": 0.36, "guest_Bader_charge_e": -2.39, "segregation_energy_eV": 0.42}}, {"form": "interstitial, 0.9 Å from the plane", "such_places_per_nm2": 9.95, "r²SCAN": {"nearest_site_of_the_clean_cell_A": 1.3, "guest_to_neighbours_A": {"Si": [1.89, 1.96, 2.05, 2.18], "Ti": [2.41, 2.46, 2.48, 2.77]}, "guest_Voronoi_volume_A3": 9.4, "largest_move_of_the_host_A": 0.68, "guest_Bader_charge_e": -2.46, "segregation_energy_eV": 0.53}}, {"form": "interstitial, on the plane", "such_places_per_nm2": 4.98, "r²SCAN": {"nearest_site_of_the_clean_cell_A": 1.66, "guest_to_neighbours_A": {"Si": [1.9, 1.91, 1.93], "Ti": [2.1, 2.1, 2.31]}, "guest_Voronoi_volume_A3": 8.5, "largest_move_of_the_host_A": 0.32, "guest_Bader_charge_e": -2.61, "segregation_energy_eV": 0.64}}, {"form": "interstitial, 3.1 Å from the plane", "such_places_per_nm2": 9.95, "r²SCAN": {"nearest_site_of_the_clean_cell_A": 1.55, "guest_to_neighbours_A": {"Ti": [1.99, 2.0], "Si": [2.09, 2.1, 2.11, 2.14]}, "guest_Voronoi_volume_A3": 9.0, "largest_move_of_the_host_A": 0.45, "guest_Bader_charge_e": -1.87, "segregation_energy_eV": 2.2}}], "lowest_form": {"segregation_energy_eV": {"r²SCAN": 0.22, "PBEsol": 0.22, "RPBE": 0.18}, "agreement": "The methods agree on the sign. In r²SCAN, PBEsol and RPBE the guest prefers the bulk. They span 0.04 eV, or 18% of the largest."}, "cohesion": {"method": "The cell is parted at the weakest cut that was found for the clean boundary (others may be as weak) by 13 Å of vacuum, with a dipole correction, and relaxed. The change in the work of separation is the guest's energy on the faces less that in its lowest form at the boundary (Rice and Wang's measure), so a positive one strengthens it and a negative one embrittles it. This is ideal brittle parting, with no plasticity, and it matters only as far as the guest gathers there. r²SCAN relaxed 3 of the potential's forms on the faces.", "lab_check": "Too few measurements could be compared to pass or fail our changes to cohesion in conducting compounds. r²SCAN had the right sign for 0 of 2 guests that mechanical tests find to strengthen NiAl's boundaries, or for 2 of 2 with the guest left where the cut finds it. No other compound was checked.", "doubts": ["Some of these results are doubtful; see the notes after them."], "with_the_guest_in_its_lowest_form_on_or_just_under_either_face": {"form": "added, 0.5 Å beyond the outermost plane of a face that ends in Si and Ti", "r²SCAN": {"guest_to_neighbours_A": {"Si": [1.96, 1.97, 1.99], "Ti": [2.33, 2.41]}, "largest_move_of_the_host_A": 0.55, "guest_Bader_charge_e": -2.23, "change_in_work_function_eV": -0.01, "segregation_energy_eV": -1.12}, "change_in_work_of_separation_eV_per_guest": {"r²SCAN": -1.34, "PBEsol": -1.27, "RPBE": -1.29}, "at_this_coverage": {"r²SCAN": {"J_m2": -0.27, "percent_of_the_clean_work": -7.5}}, "agreement": "The methods agree on the sign. In r²SCAN, PBEsol and RPBE it lowers the work of separation of the boundary. They span 0.07 eV, or 5% of the largest."}, "with_the_guest_left_where_that_cut_finds_it": "That cut misses the guest, which stays 1.4 Å under a face.", "notes_on_the_results": {"doubts": ["The host's moves on the faces count from a stored cell, which moves by up to 0.6 Å with no guest.", "A form that counts on the faces moves three or more of the host's atoms by over 0.6 Å in this narrow cell, so its energy may depend on the coverage. ", "In r²SCAN, on the faces, the cell without the guest is magnetic, which may be an artefact."]}}, "structure": {"about": "The lowest form at the boundary, relaxed in r²SCAN, in Å, from the guest outwards. The boundary is normal to z.", "cell": [[8.228, 4.885, 0.0], [-8.228, 4.885, 0.0], [0.0, 0.0, 28.94]], "atoms": "B 0.00 0.00 0.00; Si -0.89 0.34 1.76; Si 1.52 -1.17 -0.61; Si 0.84 1.70 -0.67; Si -1.50 -1.11 -0.78; Ti 1.99 0.27 1.47; Ti -2.00 1.40 -0.60; Ti 0.01 -2.11 1.46; Ti 0.01 0.15 -2.61; Ti 0.01 2.75 1.53; Si 0.67 -3.43 -0.62; Si -0.69 -2.31 -2.74; Si 0.66 -0.73 3.54; Si -3.40 0.26 1.45; Si 3.39 1.42 -0.63; Si -0.72 2.60 -2.70; Si -2.80 -2.18 1.45; Si 2.81 -2.16 1.48; Si -2.78 0.16 -2.71; Si 2.79 0.15 -2.71; Ti -2.07 -3.49 -0.62; Ti 2.08 -2.30 -2.70; Si -1.31 3.85 -0.62; Si -2.78 2.71 1.46; Si 1.41 1.73 3.51; Si 2.79 2.72 1.48; Ti -2.10 -0.89 3.54; Si -1.49 1.60 3.67; Ti 2.08 2.61 -2.68; Ti -4.11 -1.01 -0.62; Si 1.37 4.01 -0.62; Ti 4.14 -1.01 -0.62; Si 1.38 -3.14 3.51; Si -3.39 -2.29 -2.71; Si 0.72 -1.10 -4.75; Si 3.45 -0.87 3.52; Si -3.37 2.59 -2.70; Si -1.42 -3.32 3.53; Si -4.81 1.43 -0.62; Si 4.83 0.26 1.45; Si 1.33 1.33 -4.75; Si -1.33 1.31 -4.76; Ti -2.06 -1.13 -4.79; Ti 0.00 -4.73 -2.69; Si 0.61 4.19 3.52; Ti 4.12 1.56 3.52; Ti -4.12 1.56 3.52; Si -0.75 0.28 5.61; Ti 2.02 0.29 5.53; Ti -0.01 -2.16 5.54; Si 3.40 -1.13 -4.78; Si -4.76 -0.89 3.53; Si -5.43 0.16 -2.70; Si 5.45 0.15 -2.71; Si 1.33 -3.55 -4.77; Si -1.34 -3.57 -4.78; Si 0.74 3.78 -4.76; Ti 0.00 2.73 5.52; Ti -6.19 0.29 1.53; Ti -4.11 1.32 -4.78; Ti 4.11 1.32 -4.79; Si -3.41 0.29 5.60; Si 2.77 -2.16 5.57; Si -2.81 -2.16 5.61; Si 2.78 2.73 5.57; Si -2.83 2.75 5.61; Si -0.72 0.05 -6.83; Si -4.83 -1.12 -4.78; Ti 6.13 -0.86 3.52; Ti 2.05 0.05 -6.83; Ti 0.00 -2.39 -6.83; Ti 0.00 2.49 -6.82; Si 4.82 0.29 5.60; Si 7.48 0.31 1.48; Si -3.38 0.03 -6.86; Si 2.78 -2.39 -6.83; Si 2.78 2.49 -6.83; Si -2.79 -2.41 -6.86; Si 1.31 -0.97 7.63; Si 0.71 1.47 7.64; Si -2.79 2.47 -6.86; Si -1.36 -1.00 7.67; Ti 6.18 -1.13 -4.78; Ti -2.08 1.44 7.66; Ti -6.21 0.29 5.51; Si 0.71 -3.42 7.63; Si 4.85 0.03 -6.86; Si 3.37 1.44 7.66; Ti -2.08 -3.44 7.66; Si 1.31 3.91 7.63; Si -1.35 3.88 7.66; Ti 4.09 -1.00 7.66; Ti -4.13 -1.00 7.66; Si 0.73 1.22 -8.89; Si 1.32 -1.22 -8.89; Si -1.32 -1.23 -8.92; Si -4.86 1.44 7.66; Ti -6.17 0.05 -6.83; Ti -2.07 1.21 -8.97; Si 7.47 0.29 5.57; Si 3.37 1.21 -8.92; Si 0.73 -3.66 -8.89; Si 1.32 3.66 -8.89; Ti -0.02 0.17 9.71; Si -1.32 3.65 -8.92; Ti -4.11 -1.23 -8.97; Ti 4.12 -1.23 -8.97; Si -0.73 -2.27 9.73; Si -0.74 2.62 9.73; Si 2.76 0.17 9.73; Si -2.80 0.16 9.74; Si 7.51 0.05 -6.84; Ti 2.04 -2.27 9.71; Si -4.86 1.21 -8.92; Ti 2.04 2.62 9.71; Si -3.41 -2.28 9.73; Si -3.41 2.60 9.73; Ti -0.02 -4.71 9.71; Ti 6.16 1.21 -8.97; Ti 0.01 -0.06 -10.95; Si 5.43 0.16 9.73; Si -5.47 0.17 9.73; Si -0.62 2.39 -10.95; Si -0.62 -2.50 -10.95; Si 2.67 -0.06 -10.95; Si -2.69 -0.26 -10.95; Ti 2.03 2.39 -10.95; Ti 2.03 -2.50 -10.95; Si -3.49 2.18 -10.95; Si -3.49 -2.71 -10.95; Si 0.71 -1.10 11.79; Si 1.32 1.35 11.79; Si -1.35 1.33 11.80; Ti 0.01 4.83 -10.95; Ti -2.07 -1.11 11.82; Si 5.54 -0.26 -10.95; Si -5.56 -0.06 -10.95; Si 3.38 -1.11 11.80; Si 1.32 -3.54 11.79; Si -1.35 -3.56 11.80; Si 0.71 3.79 11.79; Ti 4.10 1.33 11.82; Ti -4.13 1.33 11.82; Si -4.84 -1.11 11.80; Si 0.72 1.22 -13.02; Si -1.32 -1.23 -12.99; Si 1.32 -1.22 -13.02; Ti -2.07 1.21 -12.93; Ti 6.16 -1.11 11.82; Si 3.37 1.21 -12.99; Si 0.72 -3.66 -13.02; Si -1.32 3.65 -12.99; Si 1.32 3.67 -13.02; Ti -4.11 -1.23 -12.93; Ti 4.12 -1.23 -12.93; Si -0.73 0.06 13.86; Si -4.86 1.21 -12.99; Ti 2.05 0.06 13.86; Ti -0.01 -2.38 13.86; Ti -0.01 2.50 13.86; Si -3.39 0.03 13.90; Si 2.77 -2.38 13.86; Si 2.77 2.51 13.86; Ti 6.16 1.21 -12.93; Si -2.80 -2.41 13.90; Si -2.80 2.48 13.90; Si 4.84 0.03 13.90; Ti -6.18 0.06 13.86; Si 7.50 0.06 13.86"}, "run_times": ["relaxations with the learned potential PET-MAD, which propose the guest's sites, 4 runs (96 to 168 atoms): 104 to 496 s each on 16 vCPUs (AMD EPYC).", "r²SCAN relaxation, 11 runs (96 to 169 atoms): 70 to 690 s each on 8 vCPUs (AMD EPYC, Intel Xeon).", "r²SCAN single point, with a search for lower electronic states, in the DFT code, 2 runs (96 to 97 atoms): 284 to 350 s each on 8 vCPUs (AMD EPYC).", "PBEsol stresses of the perfect crystal, for its lattice, in the DFT code (6 atoms): 76 s on 16 vCPUs (AMD EPYC).", "PBEsol single point, with a search for lower electronic states, in the DFT code, 2 runs (96 to 97 atoms): 130 to 220 s each on 8 vCPUs (AMD EPYC).", "RPBE stresses of the perfect crystal, for its lattice, in the DFT code (6 atoms): 59 s on 16 vCPUs (AMD EPYC).", "RPBE single point, with a search for lower electronic states, in the DFT code, 2 runs (96 to 97 atoms): 139 to 164 s each on 8 vCPUs (AMD EPYC, Intel Xeon).", "r²SCAN single point, with a search for lower electronic states, in the DFT code, 2 runs (168 atoms): 30 to 74 s each on one H200.", "r²SCAN single point, with a search for lower electronic states, in the DFT code, 6 runs (169 atoms): 361 to 1,098 s each on 16 vCPUs (AMD EPYC, Intel Xeon).", "PBEsol single point, with a search for lower electronic states, in the DFT code (169 atoms): 303 s on 16 vCPUs (Intel Xeon).", "PBEsol single point, with a search for lower electronic states, in the DFT code, 2 runs (168 atoms): 18 to 33 s each on one H200.", "RPBE single point, with a search for lower electronic states, in the DFT code, 2 runs (168 to 169 atoms): 246 to 466 s each on 16 vCPUs (AMD EPYC, Intel Xeon).", "r²SCAN relaxation, in which at least one calculation stopped for want of memory, 7 runs: 248 to 739 s each on 8 vCPUs (AMD EPYC, Intel Xeon).", "r²SCAN relaxation, 4 runs (168 to 169 atoms): 982 to 2,370 s each on 16 vCPUs (AMD EPYC, Intel Xeon).", "r²SCAN relaxation, 3 runs (168 atoms): 32 to 36 s each on one H100.", "r²SCAN single point, with a search for lower electronic states, in the DFT code, 2 runs (169 atoms): 60 to 85 s each on one H100.", "PBEsol single point, with a search for lower electronic states, in the DFT code, 2 runs (169 atoms): 32 to 34 s each on one H100.", "RPBE single point, with a search for lower electronic states, in the DFT code, 2 runs (169 atoms): 27 to 41 s each on one H100.", "RPBE single point, with a search for lower electronic states, in the DFT code (168 atoms): 27 s on one H200."]}